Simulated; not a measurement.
{"material": "amorphous Si₆₆H₃₄ at 2.067 g/cm³", "nominal_atomic_percent": {"H": 34.0, "Si": 66.0}, "how_its_cells_were_made": "Learned potentials (NEPs) cooled 6 melts of about 130 atoms (starting temperature 1900 to 2200 K) at 4.2 to 71 K/ps, at the stated density. Of several coolings of each, the amorphous one of lowest energy was annealed by the learned potential PET-MAD. The amorphous ones were 6 from NEP89. VASP, in r²SCAN+rVV10 without spin, then relaxed each glass's atoms at 0 K. Springs hindered gas molecules from forming while it was hot. The density is an input. So fast a quench leaves far more dangling bonds than a real film has, and the composition may really crystallise or unmix.", "cell": "Number 4 of 6. One cell's values scatter about the glass's.", "atoms_in_the_cell": {"H": 44, "Si": 86}, "structure": {"method": "A learned potential's quench, last relaxed in r²SCAN+rVV10 by our DFT code.", "cubic_cell_side_angstrom": 12.549, "positions_angstrom": {"H": [[0.07, 7.13, 11.36], [8.71, 9.43, 2.76], [11.18, 7.23, 4.52], [7.35, 9.08, 11.97], [11.27, 7.59, 6.97], [0.51, 7.33, 5.7], [1.58, 12.25, 1.24], [11.27, 9.48, 2.73], [9.96, 10.98, 7.55], [11.88, 0.56, 12.07], [8.89, 10.05, 8.82], [10.11, 3.98, 9.99], [12.07, 10.87, 11.21], [12.01, 9.32, 4.95], [0.98, 3.39, 1.8], [9.76, 11.74, 0.86], [5.28, 9.14, 0.22], [2.8, 7.93, 5.53], [11.55, 9.65, 8.61], [10.21, 12.5, 6.02], [10.63, 9.11, 10.43], [2.93, 10.73, 2.07], [1.08, 5.49, 0.62], [2.53, 8.84, 0.29], [12.21, 5.53, 2.41], [8.0, 2.68, 2.51], [11.22, 7.53, 1.3], [8.99, 7.56, 11.22], [9.24, 9.7, 5.71], [1.54, 10.52, 11.72], [11.32, 6.99, 9.26], [7.82, 11.86, 2.36], [9.52, 1.2, 1.06], [12.46, 9.49, 0.64], [2.29, 7.15, 1.82], [9.21, 9.53, 0.46], [9.46, 0.93, 3.01], [11.36, 4.59, 11.74], [9.4, 5.98, 9.41], [11.93, 12.13, 8.24], [11.77, 0.17, 2.19], [1.99, 5.19, 2.89], [9.9, 11.14, 3.35], [9.07, 5.32, 11.44]], "Si": [[7.2, 3.24, 0.12], [6.58, 5.45, 5.71], [6.48, 3.27, 6.75], [3.63, 3.85, 10.84], [4.14, 9.24, 10.21], [5.58, 3.15, 1.73], [2.32, 10.94, 5.13], [5.99, 6.51, 11.0], [6.75, 4.16, 8.84], [7.9, 3.77, 3.52], [1.75, 7.02, 4.96], [5.89, 9.97, 1.3], [5.67, 4.71, 3.56], [9.17, 5.6, 2.83], [0.15, 10.34, 5.79], [10.53, 11.83, 8.61], [1.47, 7.82, 8.53], [0.17, 1.79, 12.18], [12.07, 8.64, 1.81], [5.64, 0.34, 4.72], [1.37, 6.88, 10.67], [7.48, 7.6, 7.47], [3.55, 2.25, 8.04], [3.13, 7.88, 11.87], [2.33, 4.84, 5.64], [7.66, 8.13, 10.86], [10.92, 3.12, 9.08], [2.93, 9.76, 3.2], [1.81, 4.59, 1.55], [11.63, 4.56, 7.38], [8.45, 8.44, 5.52], [7.81, 6.77, 1.41], [3.77, 3.5, 4.37], [1.49, 1.23, 8.41], [9.79, 6.73, 4.74], [9.51, 1.33, 8.59], [6.19, 8.9, 5.18], [3.68, 0.23, 11.77], [8.45, 5.67, 8.31], [3.64, 8.52, 7.96], [10.74, 10.58, 10.62], [0.68, 1.41, 6.28], [1.53, 7.95, 2.81], [1.63, 4.61, 9.93], [12.17, 0.74, 3.5], [8.27, 1.74, 6.66], [9.38, 3.11, 5.19], [5.24, 0.97, 2.52], [0.41, 2.58, 10.01], [3.4, 10.8, 7.24], [11.13, 4.51, 2.26], [5.24, 12.12, 7.9], [9.25, 2.19, 12.55], [2.63, 10.95, 10.79], [8.38, 1.18, 10.6], [4.66, 2.03, 6.01], [6.16, 11.04, 6.07], [0.32, 3.62, 5.69], [3.06, 1.73, 2.85], [9.62, 5.08, 6.37], [6.58, 2.58, 10.52], [8.85, 12.19, 3.38], [5.08, 8.87, 3.18], [7.16, 11.9, 11.45], [2.97, 4.63, 7.98], [5.63, 6.75, 2.35], [5.53, 12.19, 0.6], [7.85, 12.43, 5.42], [11.42, 2.95, 3.97], [11.62, 12.41, 5.55], [4.44, 1.79, 10.15], [8.04, 9.08, 1.48], [5.95, 10.73, 9.7], [7.61, 9.34, 8.96], [2.09, 1.04, 0.78], [9.14, 11.03, 12.26], [11.18, 3.49, 0.17], [0.37, 9.81, 8.06], [12.03, 6.76, 7.96], [1.8, 0.56, 4.4], [3.85, 4.21, 0.55], [5.29, 7.28, 6.68], [1.76, 11.51, 8.75], [4.59, 6.4, 0.32], [7.72, 5.39, 12.06], [4.82, 5.28, 9.37]]}}, "density": {"method": "It's an input.", "g_per_cm3": 2.07}, "pressure": {"method": "The static pressure at that density, in r²SCAN+rVV10 by our DFT code.", "known_error": "It was within 1.5 GPa of VASP's in 19 films. It depends on the quench, and isn't a prediction of a deposited film's stress.", "gpa": 3.2}, "thermal_conductivity": {"method": "Calculated by the harmonic theory of Allen and Feldman, in r²SCAN+rVV10 without spin, by our plane-wave PAW DFT code. That relaxed the cell's atoms again at its volume, to 0.003 eV/Å, and found its force constants by perturbation theory, at 500 eV and the k-point (¼, ¼, ¼). They were interpolated to 4×4×4 wavevectors, with the long-ranged forces of the Born charges. A mode's diffusivity sums its couplings to the others by the heat flux, and we gave that sum's delta function a Gaussian's standard deviation of 1.1 meV, which is four spacings of the lower half of the modes. The modes have Bose–Einstein statistics, and the structure is frozen at every temperature. Anharmonicity, the long free paths of sound waves, any electrons' heat and a film's interfaces are left out.", "known_error": "It failed its check, and can read far too low. For 17 films of silicon nitride, silicon and carbon at room temperature, it gave a median 0.7 of the measured value, and 0.4 to 1.0 for eight in ten. It told them apart no better than one constant does. Hydrogenated silicon came out at a third of the measured value, and a bulk diamond-like carbon at under a tenth. Three carbon films read 0.8 to 1.5 at room temperature, and 0.4 to 0.9 at 100 K.", "at_300_k_w_per_m_k": 0.536, "along_x_y_and_z_at_300_k_w_per_m_k": [0.463, 0.561, 0.583], "by_temperature_w_per_m_k": {"100 K": 0.331, "150 K": 0.421, "200 K": 0.477, "250 K": 0.512, "300 K": 0.536, "400 K": 0.563, "500 K": 0.577, "600 K": 0.586}}, "dielectric_response": {"method": "Perturbation theory in r²SCAN+rVV10 by our DFT code, on a shifted 2×2×2 mesh, with the ions' part from the harmonic modes at Γ. One soft mode can dominate that part in a cell.", "known_error": "These weren't checked against measurements, and defect levels in a quenched cell's gap can inflate them. In 16 cells the electronic constant was a median 7% above that of a method in VASP, and the static one 11%.", "electronic_dielectric_constant": 11.9, "static_dielectric_constant": 13.4, "mean_born_charges_e": {"H": -0.62, "Si": 0.32}}, "run_times": ["r²SCAN+rVV10 relaxation, perturbation theory with a field and Allen–Feldman sums in our DFT code (130 atoms): 2,219 s on 16 vCPUs (AMD EPYC)."]}